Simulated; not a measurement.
{"formula": "CsTlTiBr6", "space_group": "P312", "property": "effective masses", "method": {"name": "r²SCAN+rVV10 without spin–orbit coupling or phonons, as the bare bands' conductivity masses, averaged over each edge's carriers at 300 K", "program": "The DFT code and BoltzTraP2 26.3.1"}, "notes": ["A carrier's mass is the harmonic mean over directions.", "The distance to the next band is the least at one k-point, among the states within 0.1 eV of the edge.", "Spin–orbit coupling on its heavy atoms can change the masses markedly.", "Coordinates of k are in the reciprocal axes of the conventional cell.", "The remaining notes are on the crystal's structure and ground state.", "The gap of a halide in r²SCAN+rVV10 is typically 25 to 35% too narrow, by our tests.", "With spin–orbit coupling a gap in r²SCAN+rVV10 is usually too narrow, so it needn't be nearer the real one than the gap without."], "caution": "Some of these results are doubtful; see the notes after them.", "values": {"electron_mass_mₑ": 15, "electron_masses_by_direction_mₑ": {"in the ab plane": 18, "along c": 11}, "electron_density_of_states_mass_mₑ": 19, "effective_density_of_conduction_states_at_300_K_per_cm3": 2.1e+21, "conduction_bottom_at": "near k = (0.04, −0.02, 0.39)", "distance_to_the_next_conduction_band_eV": 0.0, "hole_mass_mₑ": 4.1, "hole_masses_by_direction_mₑ": {"in the ab plane": 3.2, "along c": 10}, "hole_density_of_states_mass_mₑ": 4.9, "effective_density_of_valence_states_at_300_K_per_cm3": 2.7e+20, "valence_top_at": "near k = (0.31, 0.31, 0.28)", "distance_to_the_next_valence_band_eV": 0.36}, "structure": {"cell": {"a": 7.806, "c": 6.743}, "sites": [["Cs", "1a", 0, 0, 0], ["Tl", "1d", "1/3", "2/3", 0.5], ["Ti", "1f", "2/3", "1/3", 0.5], ["Br", "6l", 0.4092, 0.0672, 0.7176]], "relaxed_in": "r²SCAN+rVV10", "starting_structure": "a calculated one from the Alexandria database"}, "ground_state": {"method": "r²SCAN+rVV10", "program": "dft", "energy_above_hull_meV_per_atom": 114, "magnetic_order": "none"}, "notes_on_the_results": {"on_the_method": {"known_error": "We have no test on bands as narrow as its electrons' and holes', whose masses depend strongly on the functional, and whose real carriers often hop as small polarons."}}, "run_times": {"this_property": ["r²SCAN+rVV10 single point with band energies, 2 runs (9 atoms, 36 k-points): 15 s (bands at 2 k-points) and 21 s (bands at 24 k-points) on 4 vCPUs (Intel Xeon).", "r²SCAN+rVV10 single point with band energies, 4 runs (9 atoms, 36 k-points): from 11 s (bands at 151 k-points) to 38 s (bands at 320 k-points) on 16 vCPUs (Intel Xeon), summing to 87 s.", "BoltzTraP2, band interpolation and Boltzmann transport (9 atoms, 5 bands, 260 irreducible k-points): 2 s on 4 vCPUs (AMD EPYC).", "Together these used 26 vCPU-minutes."]}}